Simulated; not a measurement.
{"step": "SiH3N(CH3)2* → N(CH3)2* + SiH3*", "face": "ScSi(010)", "about": "Part of a network of reactions for the thermal atomic layer deposition of ScSi on itself. The slab was cut from the crystal at rev-vdW-DF2's lattice (a = 3.975, b = 9.870, c = 3.658 Å), and is 7.6 Å thick, with its lowest 50% of atoms held and Sc and Si outermost. In rev-vdW-DF2 it had the lowest surface energy of 26 endings of 9 low-index faces that aren't polar, each in its smallest cell, at chemical potentials midway between those of the film's equilibria with its two neighbouring solids. In rev-vdW-DF2's tests of this slab with Cl, CO and an adatom, a finer k-mesh than the energies' moved an energy of adsorption by up to 0.01 eV (0.6%), a wider cell (where the site was the same) by 0.007 eV (0.3%), and more held layers by 0.02 eV (1.1%), where the percentages are of those energies' mean size. Its low work function can bring the program's warning of density in the vacuum, but 7.5 Å more vacuum moved the energies of HN(CH₃)₂, CH₃ and Br by at most 0.001 eV (0.1% of their binding).", "method": "Plane-wave PAW DFT in our DFT code. rev-vdW-DF2 made the structures and vibrations, from starts that learned potentials proposed, and r²SCAN+rVV10, optB88-vdW and RPBE are single points on those structures. optB88-vdW is close kin to rev-vdW-DF2, so their agreement shows little, and RPBE has no dispersion, so it binds large fragments too weakly. A star marks what is adsorbed. Each fragment is alone in its cell on a clean face, where a film that grows is crowded and rough. Energies are electronic, with no zero-point energy unless they say so. The slab is Sc32Si32, with its lowest 32 atoms held, in a cell of 1.16 nm² by 25 Å, with a dipole correction. Its k-mesh is 2×2 shifted for structures and 3×3 for energies, which are extrapolated from a Gaussian smearing of 0.2 eV. Each energy had a search for lower electronic states. rev-vdW-DF2's also tested for a magnet, and the other methods have spin only where it found one. Wavenumbers are with the slab held still, so by the reduced mass the stretch of a bond to one of its atoms is too low, by up to about half where that atom is much the lighter. Reactants and products are each at their lowest found, and apart, from runs that aren't among those timed here. For a metal complex that any cycle doses, a whole silane, H2, O2, O3 and N2O, that is only among the forms in which it lands from the gas. Free molecules and solids were relaxed in rev-vdW-DF2 too, in cells and meshes of their own, and each method has one cutoff for them and the slab. Atoms count as bonded within 1.22 times the sum of their covalent radii plus 0.1 Å, and hollows of different stacking aren't told apart.", "search": "The learned potential PET-MAD began 18 scans and 40 guesses with the bonds half made, and refined the lowest, which it also tried at 24 other places. Another learned potential climbed from 32 copies of the lowest tops. DFT tried 3 of the lowest paths, and a lower one may exist. Moves between sites and conformers are taken to be faster than the step. One calculator jumped between all these structures, which is the likely cause of any warning on its trajectory's energy.", "known_errors": ["Against 15 barriers of small molecules on Ru, Rh, Ir and NiAl, derived from measurements (three are those of functionals that match molecular beams, one of them RPBE), the mean absolute error was 0.41 eV (46% of the mean size) in rev-vdW-DF2, 0.50 (55%) in r²SCAN+rVV10, 0.35 (39%) in optB88-vdW and 0.16 (18%) in RPBE. On average rev-vdW-DF2 put the 7 from the gas 0.56 eV (77%) too low, the 5 splittings on the surface 0.29 eV (31%) too low and the 3 recombinations 0.28 eV (22%) too high. In rev-vdW-DF2, 29 differences between them of over 0.2 eV (0.87 on average) were 58% off, and 86% had the right sign. So rev-vdW-DF2 missed our pass mark (0.2 eV and 25%, with differences under 50% off and 85% right in sign). RPBE met it. Trends between faces are barely tested. No measured case had a halogen, a precursor or a large ligand, or was on Mo or a silicide.", "A random 162 steps were searched again on PET-MAD alone, about three times as hard and from another seed. In rev-vdW-DF2 its top was over 0.1 eV lower (about 14% of a typical barrier) in 24, and that much higher in 11. Only 10 of the lower ones were converged saddles that lead to the products, and those were at most 0.5 eV lower.", "As a test of the program alone, VASP made r²SCAN+rVV10 single points on the same structures for 1099 steps of smaller fragments without spin. Its barriers differed from our DFT code's by a mean 0.004 eV (0.6% of their mean size), and by at most 0.03."], "outcome": "The top is a saddle that was converged on DFT's forces, with a negative curvature along its mode. DFT relaxations from its two sides gave the structures before and after it. Those could stop at 0.05 eV/Å, so either may be a shelf and no true minimum.", "top_above_the_reactants_eV": {"rev-vdW-DF2": 0.34, "r²SCAN+rVV10": 0.46, "optB88-vdW": 0.25, "RPBE": 0.08, "range": "0.38 eV, 135% of their mean size (0.21 eV without RPBE)"}, "top_above_the_free_molecule_eV": {"rev-vdW-DF2": -1.37, "r²SCAN+rVV10": -1.39, "optB88-vdW": -1.49, "RPBE": -0.53, "range": "0.96 eV, 80% of their mean size (0.12 eV without RPBE)", "signs": "agree"}, "reaction_energy_eV": {"rev-vdW-DF2": -0.15, "r²SCAN+rVV10": -0.09, "optB88-vdW": -0.27, "RPBE": -0.51, "range": "0.42 eV, 165% of their mean size (0.18 eV without RPBE)", "signs": "agree"}, "rates": {"about": "By transition-state theory, at kT/h over the highest in free energy of the top and the two sides, with no tunnelling, diffusion or count of equivalent paths. Where two fragments meet, a constant is per site, and is to be multiplied by both coverages. The adsorbate's atoms vibrate harmonically on a rigid slab, with imaginary modes and those under 50 cm⁻¹ raised to that, which understates the entropy of what is loosely bound.", "°C": [200, 300, 400], "forward": {"rev-vdW-DF2_zero_point_change_to_the_top_eV": -0.07, "rev-vdW-DF2_prefactor_over_the_top_at_300_°C_per_s": "7.4e+13", "log10_rate_constant_per_s": {"rev-vdW-DF2": [10.9, 11.5, 12.0], "r²SCAN+rVV10": [9.6, 10.5, 11.1], "optB88-vdW": [11.9, 12.4, 12.7], "RPBE": [13.0, 13.1, 13.1], "range": [3.4, 2.6, 2.0], "range_without_RPBE": [2.3, 1.9, 1.6]}}, "backward": {"rev-vdW-DF2_zero_point_change_to_the_top_eV": 0.0, "rev-vdW-DF2_prefactor_over_the_top_at_300_°C_per_s": "2.1e+12", "log10_rate_constant_per_s": {"rev-vdW-DF2": [7.1, 8.0, 8.6], "r²SCAN+rVV10": [6.4, 7.4, 8.2], "optB88-vdW": [6.8, 7.7, 8.4], "RPBE": [5.3, 6.4, 7.1], "range": [1.8, 1.6, 1.5], "range_without_RPBE": [0.7, 0.6, 0.4]}}, "from_the_gas": {"about": "Of an ideal gas that is trapped at every collision, and then either leaves or takes this step, on 15 sites a nm².", "collisions_per_site_and_s_at_10_Pa": [9300.0, 8500.0, 7800.0], "log10_chance_per_collision": {"rev-vdW-DF2": [0.0, 0.0, 0.0], "r²SCAN+rVV10": [0.0, 0.0, 0.0], "optB88-vdW": [0.0, 0.0, 0.0], "RPBE": [-0.1, -0.6, -1.2], "range": [0.1, 0.6, 1.2], "range_without_RPBE": [0.0, 0.0, 0.0]}}}, "in_rev-vdW-DF2": {"apart": {"SiH3N(CH3)2*": "N to 1 Sc; Si to 4 Sc and 1 Si; H to 1 Sc (×3)", "N(CH3)2*": "N to 2 Sc", "SiH3*": "Si to 2 Sc; H to 1 Sc"}, "along_the_path": {"before": {"eV_against_the_top_on_the_structures_mesh": -0.15, "parting_N5–Si10_Å": 1.98, "bonded": "N to 1 Sc; Si to 2 Sc; H to 1 Sc"}, "top": {"eV_against_the_top_on_the_structures_mesh": 0.0, "parting_N5–Si10_Å": 2.76, "bonded": "N to 1 Sc; Si to 2 Sc; H to 1 Sc"}, "after": {"eV_against_the_top_on_the_structures_mesh": -0.36, "parting_N5–Si10_Å": 3.68, "bonded": "N to 2 Sc; Si to 2 Sc; H to 1 Sc"}}, "at_the_top": {"bonds_to_the_slab_Å": {"N5–Sc(s)": [2.11], "Si10–Sc(s)": [2.72, 2.83], "H12–Sc(s)": [2.08]}, "own_bonds_Å": {"C1–N5": 1.45, "N5–C6": 1.45, "Si10–H11": 1.51, "Si10–H12": 1.61, "Si10–H13": 1.51}, "bader_charge_e": -1.17, "bader_charges_e": {"C1": 0.34, "N5": -1.14, "C6": 0.34, "Si10": 1.45}, "work_function_eV": {"clean": 2.93, "with_it": 3.54}, "d_band_centre_of_the_bonded_atoms_when_clean_eV": 1.38, "largest_move_of_a_slab_atom_Å": 0.33, "wavenumbers_cm-1": "34 45 58 128 139 167 168 226 230 263 289 338 405 466 624 854 891 921 1027 1055 1102 1104 1128 1199 1376 1395 1396 1408 1423 1439 1578 2055 2063 2812 2814 2878 2881 2955 2959", "structure_Å": "C1 0.00 0.00 3.07; H2 0.84 -0.45 2.51; H3 0.40 0.39 4.03; H4 -0.71 -0.82 3.32; N5 -0.64 1.04 2.29; C6 -1.73 1.63 3.05; H7 -2.52 0.89 3.28; H8 -1.37 2.05 4.02; H9 -2.20 2.45 2.49; Si10 1.24 3.06 2.35; H11 2.05 2.16 3.26; H12 2.33 4.23 2.19; H13 0.29 3.79 3.27; Sc(s) -0.11 1.61 0.33; Sc(s) 2.28 4.20 0.11"}}, "doubts": ["Some of these results are doubtful; see the notes after them."], "notes_on_the_results": {"doubts": ["On a rigid slab the saddle has no imaginary mode, so its lowest one is left out of the rates."]}, "run_times": ["a search for a fragment's poses with the learned potential PET-MAD (77 atoms): 629 s on 16 vCPUs (AMD EPYC).", "a search for a step's saddles with the learned potential PET-MAD (77 atoms): 992 s on 16 vCPUs (Intel Xeon).", "rev-vdW-DF2 search for a saddle and its ends in our DFT code, with the learned potential PET-MAD choosing the steps (77 atoms): 678 s on 16 vCPUs (AMD EPYC).", "rev-vdW-DF2 relaxation of a slab in our DFT code (64 atoms): 66 s on 16 vCPUs (Intel Xeon).", "rev-vdW-DF2 single point on a slab in our DFT code, with a search for lower electronic states, 3 runs (64 to 77 atoms): 26 to 242 s each on 16 vCPUs (AMD EPYC, Intel Xeon).", "r²SCAN+rVV10 single point on a slab in our DFT code, with a search for lower electronic states, 2 runs (64 to 77 atoms): 99 to 122 s each on 16 vCPUs (AMD EPYC).", "optB88-vdW single point on a slab in our DFT code, with a search for lower electronic states, 2 runs (64 to 77 atoms): 34 to 61 s each on 16 vCPUs (AMD EPYC).", "RPBE single point on a slab in our DFT code, with a search for lower electronic states, 2 runs (64 to 77 atoms): 48 to 53 s each on 16 vCPUs (Intel Xeon).", "searches for saddles and their ends with a learned potential, and not DFT (77 atoms): 22 s on one shared H100.", "rev-vdW-DF2 force constants of an adsorbate by finite differences in our DFT code, 3 runs (77 atoms): 402 to 735 s each on 16 vCPUs (AMD EPYC, Intel Xeon)."]}